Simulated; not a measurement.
{"formula": "K2PtU3O12", "space_group": "R-3m", "property": "effective masses", "method": {"name": "r²SCAN without spin–orbit coupling or phonons, as the bare bands' conductivity masses, averaged over each edge's carriers at 300 K", "program": "The DFT code and BoltzTraP2 26.3.1"}, "notes": ["A carrier's mass is the harmonic mean over directions.", "The distance to the next band is the least at one k-point, among the states within 0.1 eV of the edge.", "A density-of-states mass gives the effective density of states at 300 K, and can lie under the conductivity mass where a band isn't parabolic.", "Values are capped at 50 mₑ. A heavier mass is only rough, and the interpolation's noise can make it far too light.", "In reality an actinide's 5f bands are much changed by spin–orbit coupling and by correlation, which are left out, so the figures for any edge that is made of them are only a rough guide.", "Coordinates of k are in the reciprocal axes of the conventional cell.", "The remaining notes are on the crystal's structure and ground state.", "Where empty 5f levels set the gap, that in r²SCAN can be far narrower than a hybrid functional's, and we haven't tested it against measurement.", "With spin–orbit coupling a gap in r²SCAN is usually too narrow, so it needn't be nearer the real one than the gap without."], "caution": "Some of these results are doubtful; see the notes after them.", "structure": {"cell": {"a": 7.882, "c": 17.933}, "sites": [["K", "6c", 0, 0, 0.3443], ["Pt", "3a", 0, 0, 0], ["U", "9d", 0.5, 0, 0.5], ["O", "18h", 0.1212, 0.8788, 0.9394], ["O", "18h", 0.124, 0.876, 0.1968]], "relaxed_in": "r²SCAN", "starting_structure": "a calculated one from the Alexandria database"}, "values": {"electron_mass_mₑ": 18, "electron_masses_by_direction_mₑ": {"in the ab plane": 13, "along c": "over 50"}, "electron_density_of_states_mass_mₑ": 12, "effective_density_of_conduction_states_at_300_K_per_cm3": 1e+21, "conduction_bottom_at": "Γ", "distance_to_the_next_conduction_band_eV": 0.01, "hole_mass_mₑ": 1.6, "hole_masses_by_direction_mₑ": {"in the ab plane": 1.3, "along c": 2.3}, "hole_density_of_states_mass_mₑ": 1.6, "effective_density_of_valence_states_at_300_K_per_cm3": 4.9e+19, "valence_top_at": "zone-boundary point k = (0, 0, 1.5)", "distance_to_the_next_valence_band_eV": 0.26}, "ground_state": {"method": "r²SCAN", "program": "dft", "energy_above_hull_meV_per_atom": 73, "magnetic_order": "none"}, "notes_on_the_results": {"notes": ["Electrons, whose edge lies at Γ: 12.7 mₑ in the ab plane and 110 along c, with a harmonic mean of 18.0. Their density-of-states mass, with all bands and valleys, is 11.7 mₑ. At the edge's own wavevector, the next band lies 0.20 eV higher. Among the states within 0.1 eV of the edge, that vertical distance falls to about 0.01 eV.", "HSE06 puts the conduction bottom at zone-boundary point k = (0, 0, 1.5), so the electrons' masses may differ from these.", "The gap of these bands, 1.45 eV, is well under HSE06's with spin–orbit coupling, 2.77, so their edges may be other states than the real ones, or have other shapes."], "on_the_method": {"known_error": "We have no test on bands as narrow as its electrons', whose masses depend strongly on the functional, and whose real carriers often hop as small polarons."}}, "run_times": {"this_property": ["r²SCAN single point with band energies (18 atoms, 3×3×3 k-mesh, bands at 31 k-points): 16 s on 4 vCPUs (Intel Xeon).", "r²SCAN single point with band energies, 3 runs (18 atoms, 3×3×3 k-mesh): from 11 s (bands at 65 k-points) to 22 s (bands at 320 k-points) on 16 vCPUs (Intel Xeon), summing to 53 s.", "BoltzTraP2, band interpolation and Boltzmann transport (18 atoms, 9 bands, 60 irreducible k-points): 4 s on 4 vCPUs (AMD EPYC).", "Together these used 15 vCPU-minutes."]}}